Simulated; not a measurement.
{"formula": "RbRhH4", "space_group": "P-1", "property": "relaxed structure and formation energy", "method": {"name": "r²SCAN", "program": "dft", "known_error": "On compounds other than oxides and halides in our tests, it missed measured formation enthalpies by 0.06 eV per atom and volumes by 1.6% on average. Its competing phases and elements may have used any of our builds. Put on one zero, their energies agreed within 0.13 meV per atom in nine of ten, but about one magnetic run in fifty ended in another state."}, "notes": ["The hull is built from a list of measured and predicted phases of these elements, in the same method. Most of those were relaxed by a learned potential and then loosely by DFT, which in a few left the potential's cell as it was.", "In our tests the cohesive energies of 22 transition metals missed by 0.4 eV per atom on average, and a compound carries its elements' errors in proportion.", "The formation energy leaves out zero-point energy, which matters with so much hydrogen.", "A label such as H1 counts that element's sites, in the structure's order.", "The formation energy is relative to bcc Rb, fcc Rh and H₂ molecules.", "Our list of phases has no other structure of this formula, so none was compared.", "The gap in r²SCAN is typically 20 to 30% too narrow, by our tests."], "caution": "Some of these results are doubtful; see the notes after them.", "values": {"formation_energy_eV_per_atom": -0.249, "energy_above_hull_meV_per_atom": 27, "cohesive_energy_eV_per_atom": 2.84, "band_gap_eV": 1.29, "gap_is_direct": false, "least_direct_gap_eV": 1.35, "density_g_per_cm3": 3.85, "volume_Å3_per_atom": 13.84, "magnetic_order": "none", "dimensions_of_bonding": 3, "is_polar": false, "nearest_neighbours_Å": {"Rh–H": 1.57, "Rb–H": 2.76}, "neighbours": {"Rb": "11 H at 2.76 to 3.24 Å", "Rh": "6 H at 1.57 to 1.89 Å [RhH₆ octahedron, uneven bonds, angles 82 to 99°]", "H1": "2 Rh at 1.69 and 1.89 Å (98° apart) and 2 Rb at 2.76 and 2.78 Å", "H2": "1 Rh at 1.57 Å and 4 Rb at 2.97 to 3.24 Å", "H3": "2 Rh at 1.71 and 1.89 Å (96° apart) and 2 Rb at 2.92 and 3.01 Å", "H4": "1 Rh at 1.57 Å and 3 Rb (1 at 2.98, 1 at 3.00 and 1 at 3.07 Å)"}, "shortest_distances_of_other_pairs_Å": {"Rh–Rh": 2.69, "Rb–Rh": 3.6, "Rb–Rb": 3.79}, "lowest_mixture_of_other_formulas": [{"formula": "Rb3Rh2H9", "space_group": "P6_3/mmc", "share_of_atoms": 0.778, "formation_energy_eV_per_atom": -0.348, "structure_is_from": "Alexandria"}, {"formula": "Rh3H8", "space_group": "I4/mmm", "share_of_atoms": 0.204, "formation_energy_eV_per_atom": -0.03, "structure_is_from": "our own calculations"}, {"formula": "H2", "share_of_atoms": 0.018}], "energy_above_that_mixture_meV_per_atom": 27}, "structure": {"cell": {"a": 4.764, "b": 6.026, "c": 6.759, "alpha": 111.77, "beta": 110.56, "gamma": 91.23}, "sites": [["Rb", "2i", 0.0835, 0.1788, 0.3424], ["Rh", "2i", 0.3014, 0.5878, 0.0971], ["H", "2i", -0.0215, 0.7041, 0.0309], ["H", "2i", 0.2675, 0.6624, 0.3359], ["H", "2i", 0.3701, 0.5239, 0.8233], ["H", "2i", 0.481, 0.1613, 0.7871]], "relaxed_in": "r²SCAN", "before_relaxation": {"source": "a calculated one from the Alexandria database", "space_group": "P-1", "cell": {"a": 4.826, "b": 6.267, "c": 6.277, "alpha": 112.41, "beta": 98.5, "gamma": 99.68}, "sites": [["Rb", "2i", 0.1767, 0.183, 0.3509], ["Rh", "2i", 0.2898, 0.5886, 0.0953], ["H", "2i", 0.007, 0.6997, 0.026], ["H", "2i", 0.2068, 0.6767, 0.3459], ["H", "2i", 0.43, 0.5207, 0.8181], ["H", "2i", 0.4728, 0.1663, 0.7918]]}}, "notes_on_the_results": {"notes": ["DFT reaches this structure both by itself and after a learned potential has taken the relaxation's first steps. No distortion of lower symmetry was looked for, except any that an order of spins or orbitals brings, so the crystal may be unstable against one.", "The crystal's relaxation moved far from the starting structure.", "Through its 6 H, Rh shares edges with 2 Rh. That count leaves out Rb.", "No moments survive from a start with parallel spins.", "The band gap is indirect, from a point near k = (0.4, 0.19, 0.04) to a point near k = (0.32, −0.43, 0.21). The least direct gap lies at a point near k = (0.35, −0.45, 0.18). Here k is in the reciprocal axes of the conventional cell."]}, "run_times": {"relaxation_and_ground_state": ["The learned potential PET-MAD, first guess at the structure, which DFT may not use (12 atoms): 11 s on 4 vCPUs (Intel Xeon).", "r²SCAN single point, 2 runs (12 atoms, 60 k-points, spin-polarised): 13 s each on 4 vCPUs (Intel Xeon).", "r²SCAN single point (12 atoms, 252 k-points): 12 s on 16 vCPUs (Intel Xeon).", "r²SCAN relaxation, 4 runs (12 atoms): from 5 s (64 k-points, 2 steps) to 12 s (60 k-points, 9 steps) on 16 vCPUs, summing to 30 s.", "r²SCAN relaxation (12 atoms, 36 k-points, 4 steps): 10 s on 4 vCPUs (Intel Xeon).", "r²SCAN single point with band energies, 3 runs (12 atoms, 64 k-points): from 8 s (bands at 105 k-points) to 9 s (bands at 204 k-points) on 16 vCPUs (Intel Xeon), summing to 25 s.", "Together these used 21 vCPU-minutes."]}}